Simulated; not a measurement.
{"formula": "Rb2LiAs", "space_group": "Cmcm", "property": "band gap", "method": {"name": "HSE06, without phonons or spin–orbit coupling, but for the values that name the coupling", "program": "dft", "known_error": "In our tests on 150 semiconductors to which it gave 1 to 4 eV, HSE06 missed the measured gap by 0.3 eV on average, and was up to about 1 eV too narrow in ionic ones."}, "notes": ["Coordinates of k are in the reciprocal axes of the conventional cell."], "values": {"band_gap_eV": 1.29, "gap_type": "indirect", "valence_top_at": "zone-boundary point k = (1, 0, 0)", "conduction_bottom_at": "Γ", "least_direct_gap_eV": 1.37, "least_direct_gap_at": "Γ", "band_gap_with_spin_orbit_eV": 1.28}, "structure": {"cell": {"a": 10.527, "b": 8.178, "c": 6.152}, "sites": [["Rb", "8g", 0.1668, 0.3664, 0.25], ["Li", "4a", 0, 0, 0], ["As", "4c", 0, 0.7631, 0.25]], "relaxed_in": "r²SCAN+rVV10", "starting_structure": "a calculated one, made by putting other elements into a structure from the Materials Project or the Crystallography Open Database and relaxing it with the learned potential PET-OMat"}, "ground_state": {"method": "r²SCAN+rVV10", "program": "dft", "energy_above_hull_meV_per_atom": 0, "band_gap_eV": 1.08, "magnetic_order": "none"}, "notes_on_the_results": {"notes": ["The gap with spin–orbit coupling is HSE06's, less the 0.01 eV that the coupling takes from the gap in r²SCAN on this structure."]}, "run_times": {"this_property": ["HSE06 single point with band energies (8 atoms, 64 k-points, bands at 2 k-points): 22 s on 16 vCPUs (Intel Xeon).", "r²SCAN single point, 2 runs (8 atoms): 6 s (36 k-points) and 9 s (144 k-points) on 4 vCPUs (Intel Xeon).", "r²SCAN single point with band energies, 3 runs (8 atoms, 36 k-points): from 8 s (bands at 15 k-points) to 12 s (bands at 54 k-points) on 4 vCPUs (Intel Xeon), summing to 29 s.", "r²SCAN+SOC single point with band energies (8 atoms, 36 k-points, with a search for the band edges over many further k-points): 9 s on 16 vCPUs (Intel Xeon).", "Together these used 11 vCPU-minutes.", "Of these, the runs added for a study of the band edges with spin–orbit coupling (methods run: r²SCAN, r²SCAN+SOC) used 5.3 vCPU-minutes.", "A calculation may also rest on runs that weren't added for it."]}}